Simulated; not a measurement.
{"formula": "NpAu2Si2", "space_group": "I4/mmm", "property": "plasma frequency and Fermi velocity", "method": {"name": "r²SCAN", "program": "The DFT code and BoltzTraP2 26.3.1", "known_error": "In our tests on 28 metals, its plasma frequencies missed the measured ones by 13% in the median and were mostly too high, most of all in the magnets Fe and FeSn, at 1.7 and 2.6 times the measured."}, "notes": ["BoltzTraP2 interpolated the bands from 845 irreducible k-points. The sums over the Fermi surface are at 300 K, without spin–orbit coupling, averaged over magnetic domains. The plasma frequency is Drude's, unscreened. All electrons are taken to have one mean free path λ, which isn't calculated. Correlations that make electrons heavier are left out.", "In reality an actinide's 5f bands are much changed by spin–orbit coupling and by correlation, which are left out, so these figures are only a rough guide wherever those bands reach the Fermi level.", "These are the figures of the magnetic order that is given, and can change much with that order.", "The remaining notes are on the crystal's structure and ground state.", "A partly filled 5f shell has several states in r²SCAN, and a calculation can end in one that is up to 0.1 eV per atom above the lowest, with another gap and another ranking of the magnetic orders. In our tests, r²SCAN's volumes for metals with moments on uranium, plutonium or americium ran from 6% too small to 15% too large.", "The ground state's moments on neptunium are the spins alone, without the orbital moments that spin–orbit coupling brings. The real moments on neptunium, and their order, may be quite different, and in many such metals they vanish.", "DFT can miss strong correlation in the 5f bands of neptunium, so the real states at the Fermi level may be quite different.", "r²SCAN can give a metal moments that are too large, or that the real one lacks, and can choose the wrong order."], "caution": "The crystal's structure or ground state is in some doubt; see the notes after the results.", "values": {"plasma_frequency_eV": 3.8, "rms_fermi_velocity_1e5_m_per_s": 6.24, "resistivity_times_mean_free_path_1e-16_ohm_m2": 22.7, "lowest_plasma_frequency_eV": 3.56, "highest_plasma_frequency_eV": 3.91, "resistivity_times_mean_free_path_along_best_axis_1e-16_ohm_m2": 22.7, "resistivity_times_mean_free_path_along_worst_axis_1e-16_ohm_m2": 22.7}, "structure": {"cell": {"a": 4.276, "c": 10.286}, "sites": [["Np", "2a", 0, 0, 0], ["Au", "4d", 0, 0.5, 0.25], ["Si", "4e", 0, 0, 0.3877]], "relaxed_in": "r²SCAN", "starting_structure": "a measured one from the Crystallography Open Database"}, "ground_state": {"method": "r²SCAN", "program": "dft", "energy_above_hull_meV_per_atom": 0, "magnetic_order": "antiferromagnetic"}, "notes_on_the_results": {"notes": ["The plasma frequency is 3.91 eV in the ab plane and 3.56 along c, with a root mean square of 3.80.", "The resistivity times λ is 22.7 × 10⁻¹⁶ Ω m² in the ab plane and 22.7 along c, with a harmonic mean of 22.7.", "The remaining notes are on the crystal's structure and ground state.", "In its magnetic order, a distortion shifts atoms by up to 0.02 Å, which is averaged out in the structure that is given."]}, "run_times": {"this_property": ["r²SCAN single point with band energies, 11 runs (10 atoms, 480 k-points, spin-polarised): from 57 s (bands at 134 k-points) to 4.1 min (bands at 845 k-points) on 16 vCPUs (AMD EPYC), summing to 26 min.", "BoltzTraP2, band interpolation and Boltzmann transport, 3 runs (10 atoms): from 11 s (10 bands, 134 irreducible k-points) to 14 s (10 bands, 845 irreducible k-points) on 4 vCPUs (AMD EPYC), summing to 37 s.", "Together these used 7.0 vCPU-hours."]}}